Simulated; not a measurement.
{"formula": "Ti5RhPd4", "space_group": "P4/mmm", "property": "magnetic ground state among collinear orders", "method": {"name": "r²SCAN", "program": "dft", "known_error": "On metals with no moment on V to Ni or in an f shell in our tests, it told rightly whether a magnet has a net moment or is an antiferromagnet in 4 of 7, gave moments to 7 of 18 that have no magnetic order, and made weak magnets' moments several times too large. Its competing phases and elements may have used any of our builds. Put on one zero, their energies agreed within 0.13 meV per atom in nine of ten, but about one magnetic run in fifty ended in another state."}, "notes": ["The moments are spins alone, and a site's is that within a sphere whose radius is about 0.4 of its atom's shortest bond.", "A label such as Ti1 counts that element's sites, in the structure's order.", "r²SCAN can give a metal moments that are too large, or that the real one lacks, and can choose the wrong order."], "caution": "Some of these results are doubtful; see the notes after them.", "structure": {"cell": {"a": 2.853, "c": 18.827}, "sites": [["Ti", "1a", 0, 0, 0], ["Ti", "2g", 0, 0, 0.2026], ["Ti", "2g", 0, 0, 0.4066], ["Rh", "1d", 0.5, 0.5, 0.5], ["Pd", "2h", 0.5, 0.5, 0.1017], ["Pd", "2h", 0.5, 0.5, 0.3044]], "relaxed_in": "r²SCAN", "starting_structure": "a calculated one from the Alexandria database"}, "values": {"magnetic_order": "antiferromagnetic", "kind_of_order_is_decided_in_this_method": false, "net_moment_μB_per_formula_unit": 0.0, "site_moments_μB": {"Ti1": [0.65, -0.65], "Ti2": [0.65, -0.65], "Ti3": [0.47, -0.47]}, "list_of_orders": [{"order": "the ground state's order (spins opposed in all of the Ti3–Ti3 pairs at 3.53 Å, all of the Ti1–Ti2 pairs at 3.82 Å and all of the Ti2–Ti3 pairs at 3.85 Å)", "energy_meV_per_magnetic_atom": -7.7}, {"order": "spins opposed in all of the Ti3–Ti3 pairs at 3.53 Å, all of the Ti1–Ti2 pairs at 3.82 Å and half of the Ti2–Ti3 pairs at 3.85 Å", "energy_meV_per_magnetic_atom": -7.4}, {"order": "spins opposed in all of the Ti3–Ti3 pairs at 3.53 Å, half of the Ti1–Ti2 pairs at 3.82 Å and all of the Ti2–Ti3 pairs at 3.85 Å", "energy_meV_per_magnetic_atom": -6.1}, {"order": "parallel spins", "energy_meV_per_magnetic_atom": 0}]}, "ground_state": {"method": "r²SCAN", "program": "dft", "energy_above_hull_meV_per_atom": 28}, "notes_on_the_results": {"notes": ["By their coarse meshes of k-points, the list's energies can be several meV off.", "The magnetic order is undecided, since the lowest states are too close to rank with confidence. One of them has a net moment of 0.8 μB per formula unit, and the values are for another. Spins are parallel out to 2.85 Å, and opposed in all of the Ti3–Ti3 pairs at 3.52 Å and in all of the Ti1–Ti2 pairs at 3.81 Å. The spins form alternating (001) layers, 3.5 to 3.8 Å apart.", "This is the lowest state found from 31 collinear starts. The list's distances and energies, per Ti, are from rougher runs with fewer k-points, on the structure relaxed from parallel spins. With the two compared states relaxed and with the full k-points, this state lies 9.7 meV per Ti below parallel spins. The list leaves out further states, from −5.6 up."]}}